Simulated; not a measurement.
{"formula": "Hf3Zr3GaBi2", "space_group": "P-62m", "property": "plasma frequency and Fermi velocity", "method": {"name": "r²SCAN", "program": "The DFT code and BoltzTraP2 26.3.1", "known_error": "In our tests on 28 metals, its plasma frequencies missed the measured ones by 13% in the median and were mostly too high, most of all in the magnets Fe and FeSn, at 1.7 and 2.6 times the measured."}, "notes": ["BoltzTraP2 interpolated the bands from 108 irreducible k-points. The sums over the Fermi surface are at 300 K, without spin–orbit coupling. The plasma frequency is Drude's, unscreened. All electrons are taken to have one mean free path λ, which isn't calculated. Correlations that make electrons heavier are left out."], "structure": {"cell": {"a": 7.677, "c": 3.958}, "sites": [["Hf", "3f", 0.3901, 0, 0], ["Zr", "3g", 0.7598, 0, 0.5], ["Ga", "1a", 0, 0, 0], ["Bi", "2d", "1/3", "2/3", 0.5]], "relaxed_in": "r²SCAN", "starting_structure": "a calculated one from the Open Quantum Materials Database"}, "values": {"plasma_frequency_eV": 2.0, "rms_fermi_velocity_1e5_m_per_s": 3.35, "resistivity_times_mean_free_path_1e-16_ohm_m2": 43.3, "lowest_plasma_frequency_eV": 1.41, "highest_plasma_frequency_eV": 2.82, "resistivity_times_mean_free_path_along_best_axis_1e-16_ohm_m2": 22.3, "resistivity_times_mean_free_path_along_worst_axis_1e-16_ohm_m2": 82.1}, "ground_state": {"method": "r²SCAN", "program": "dft", "energy_above_hull_meV_per_atom": 94, "magnetic_order": "none"}, "notes_on_the_results": {"notes": ["The plasma frequency is 1.41 eV in the ab plane and 2.82 along c, with a root mean square of 2.00. On their own k-mesh, these sums have 0.30 states per eV and atom at the Fermi level.", "The resistivity times λ is 82.1 × 10⁻¹⁶ Ω m² in the ab plane and 22.3 along c, with a harmonic mean of 43.3.", "The remaining notes are on the crystal's structure and ground state.", "The crystal lies 94 meV per atom above another structure of this formula, one from OQMD in space group P-62m too but with its atoms arranged differently."]}, "run_times": {"this_property": ["r²SCAN single point with band energies (9 atoms, 250 k-points, bands at 49 k-points): 45 s on 4 vCPUs (Intel Xeon).", "r²SCAN single point with band energies, 2 runs (9 atoms, 250 k-points): 22 s (bands at 108 k-points) and 37 s (bands at 320 k-points) on 16 vCPUs (Intel Xeon).", "BoltzTraP2, band interpolation and Boltzmann transport, 2 runs (9 atoms, 5 bands): 3 s (49 irreducible k-points) and 3 s (108 irreducible k-points) on 4 vCPUs (AMD EPYC).", "Together these used 19 vCPU-minutes."]}}